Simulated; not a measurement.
{"formula": "K2UTcO6", "space_group": "Fm-3m", "property": "magnetic ground state among collinear orders", "method": {"name": "r²SCAN", "program": "dft", "known_error": "On insulators without a U in our tests, it told rightly whether a magnet has a net moment or is an antiferromagnet in 124 of 135, missed measured ordered moments by 0.4 μB on average, and gave an order to 9 of 22 that really have none. Its competing phases and elements may have used any of our builds. Put on one zero, their energies agreed within 0.13 meV per atom in nine of ten, but about one magnetic run in fifty ended in another state."}, "notes": ["The moments are spins alone, and a site's is that within a sphere whose radius is about 0.4 of its atom's shortest bond. That holds only a third to three quarters of a 4d or 5d ion's spin.", "The values with spin–orbit coupling rest on a further run, with no atom moved and the spins started along c. All the others leave it out.", "With spin–orbit coupling a gap in r²SCAN is usually too narrow, so it needn't be nearer the real one than the gap without."], "caution": "Some of these results are doubtful; see the notes after them.", "structure": {"cell": {"a": 8.191}, "sites": [["K", "8c", 0.25, 0.25, 0.25], ["U", "4a", 0, 0, 0], ["Tc", "4b", 0.5, 0.5, 0.5], ["O", "24e", 0.2551, 0, 0]], "relaxed_in": "r²SCAN", "starting_structure": "a calculated one from the Alexandria database"}, "values": {"magnetic_order": "antiferromagnetic", "kind_of_order_is_decided_in_this_method": true, "net_moment_μB_per_formula_unit": 0.0, "site_moments_μB": {"U": [0.08, -0.08], "Tc": [1.58, -1.58], "O": [0.04, -0.04]}, "with_spin_orbit": {"sizes_of_spin_moments_μB": {"Tc": 1.57}}, "without_it_on_the_same_k_points": {"sizes_of_spin_moments_μB": {"Tc": 1.58}}, "list_of_orders": [{"order": "the ground state's order (spins opposed in 2/3 of the Tc–Tc pairs at 5.79 Å)", "energy_meV_per_magnetic_atom": -48}, {"order": "spins opposed in half of the Tc–Tc pairs at 5.79 Å", "energy_meV_per_magnetic_atom": -36}, {"order": "parallel spins", "energy_meV_per_magnetic_atom": 0}, {"order": "no moments", "energy_meV_per_magnetic_atom": 907}]}, "ground_state": {"method": "r²SCAN", "program": "dft", "energy_above_hull_meV_per_atom": 0}, "notes_on_the_results": {"notes": ["By their coarse meshes of k-points, the list's energies can be several meV off.", "Spins are opposed in 2/3 of the Tc–Tc pairs at 5.79 Å and in none at 8.19 Å. The spins form alternating (100) layers, 4.1 Å apart.", "This is the lowest state found from four collinear starts. The list's distances and energies, per Tc, are from rougher runs with fewer k-points, on the structure relaxed from parallel spins. With the full k-points, and relaxed only where that promised a gain, this state lies 47 meV per Tc below parallel spins. Relaxing this order promised next to no gain, so its structure is the one to which the parallel start relaxed. In the list, the state at +907 is a metal.", "Without a U, the gap in r²SCAN of a compound with moments on an open d shell can be several times too narrow."]}}